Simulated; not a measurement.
{"series": "Core levels after adsorption of W(CO)6 on bare silicides and aluminides", "what_changes": "the compound", "about": "These values are gathered from the members' own records, and the series may have further members that aren't given here. A pair of members is compared in the methods that have both. The methods disagree on it if two put it in opposite orders, each by more than any stated margin, and it's otherwise too close to tell if one is within that margin. Signs are counted likewise. A percentage is null where the mean size is within the margin. Agreement between methods doesn't show that they're right.", "quantities": [{"quantity": "W 4f7/2 binding energy from the Fermi level, in eV", "methods_and_checks": ["Plane-wave PAW DFT in VASP 6.6.1, as the difference of total energies with and without a core hole, corrected on a surface for the hole's periodic images. Each functional takes the same structure, which r²SCAN+rVV10 in our DFT code relaxed, mostly from a learned potential's proposal. Each element's binding energies are tied to one measured line, so the functionals' agreement on their size shows little, and it's their changes between members that test them. The runs have a frozen core, and on our test molecules r²SCAN's 2p shifts of Al, Si, P and S were on average 6 to 7% larger than all-electron PySCF's, by up to 0.6 eV, and some metals' were off by as large a share or more. A small shift whose initial- and final-state parts nearly cancel can be off by a larger one. A member with unlike atoms of an element gives the sort that its note names. Unless the quantity names an element, that atom can be of another element from one member to the next, as the one that binds comes first. Outside metals each face has its own zero, its vacuum level, so a change of binding energy between faces includes that of their potentials, and spectra wouldn't show it as it stands. Members can differ in their site and coverage, and their own records have the known errors."], "members": [{"member": "bare C54-TiSi₂(001)", "note": "4f7/2 of W in W(CO)6, bonded to 6 C; its sort is unchecked against measurements", "r²SCAN": 31.29, "RPBE": 31.29, "PBEsol": 31.27}, {"member": "bare CoSi₂(111), ending in a Si–Co–Si trilayer", "note": "4f7/2 of W in W(CO)6, bonded to 6 C, and to Si of the surface; its own record has a doubt; its sort is unchecked against measurements", "r²SCAN": 31.4, "RPBE": 31.42, "PBEsol": 31.39}, {"member": "bare NiSi(010), in the setting Pnma, whose b is the shortest axis", "note": "4f7/2 of W in W(CO)6, bonded to 6 C; its sort is unchecked against measurements", "r²SCAN": 31.22, "RPBE": 31.23, "PBEsol": 31.2}, {"member": "bare NiAl(110)", "note": "4f7/2 of W in W(CO)6, bonded to 6 C; its sort is unchecked against measurements", "r²SCAN": 31.94, "RPBE": 31.91, "PBEsol": 31.88}, {"member": "bare RuAl(110)", "note": "4f7/2 of W in W(CO)6, bonded to 6 C, and to 2 Al of the surface; its sort is unchecked against measurements", "r²SCAN": 31.15, "RPBE": 31.19, "PBEsol": 31.16}], "agreement": {"margin": 0.1, "all methods": {"on_each_member's_sign": {"agree": 5, "disagree": 0}, "on_each_pair's_order": {"agree": 7, "disagree": 0, "too_close_to_tell": 3}}, "RPBE against r²SCAN": {"on_each_member's_sign": {"agree": 5, "disagree": 0}, "on_each_pair's_order": {"agree": 7, "disagree": 0, "too_close_to_tell": 3}, "mean_difference": 0.008, "mean_absolute_difference_as_percent_of_the_mean_size": 0.1, "mean_absolute_difference_in_changes_between_members_as_percent_of_their_mean_size": 9.1}, "PBEsol against r²SCAN": {"on_each_member's_sign": {"agree": 5, "disagree": 0}, "on_each_pair's_order": {"agree": 8, "disagree": 0, "too_close_to_tell": 2}, "mean_difference": -0.02, "mean_absolute_difference_as_percent_of_the_mean_size": 0.1, "mean_absolute_difference_in_changes_between_members_as_percent_of_their_mean_size": 8.5}}}, {"quantity": "O 1s binding energy from the Fermi level, in eV", "methods_and_checks": ["Plane-wave PAW DFT in VASP 6.6.1, as the difference of total energies with and without a core hole, corrected on a surface for the hole's periodic images. Each functional takes the same structure, which r²SCAN+rVV10 in our DFT code relaxed, mostly from a learned potential's proposal. Each element's binding energies are tied to one measured line, so the functionals' agreement on their size shows little, and it's their changes between members that test them. The runs have a frozen core, and on our test molecules r²SCAN's 2p shifts of Al, Si, P and S were on average 6 to 7% larger than all-electron PySCF's, by up to 0.6 eV, and some metals' were off by as large a share or more. A small shift whose initial- and final-state parts nearly cancel can be off by a larger one. A member with unlike atoms of an element gives the sort that its note names. Unless the quantity names an element, that atom can be of another element from one member to the next, as the one that binds comes first. Outside metals each face has its own zero, its vacuum level, so a change of binding energy between faces includes that of their potentials, and spectra wouldn't show it as it stands. Members can differ in their site and coverage, and their own records have the known errors."], "members": [{"member": "bare C54-TiSi₂(001)", "note": "1s of O in W(CO)6, bonded to C, and to Si and Ti of the surface; its sort is unchecked against measurements", "r²SCAN": 531.69, "RPBE": 531.63, "PBEsol": 531.82}, {"member": "bare CoSi₂(111), ending in a Si–Co–Si trilayer", "note": "1s of O in W(CO)6, bonded to C, and to Si of the surface; the mean of 1 at 530.93 and 1 at 532.11 in r²SCAN; its own record has a doubt; its sort is unchecked against measurements", "r²SCAN": 531.52, "RPBE": 531.51, "PBEsol": 531.66}, {"member": "bare NiSi(010), in the setting Pnma, whose b is the shortest axis", "note": "1s of O in W(CO)6, bonded to C, and to Si of the surface; the mean of 1 at 531.82 and 1 at 532.41 in r²SCAN; its sort is unchecked against measurements", "r²SCAN": 532.11, "RPBE": 532.06, "PBEsol": 532.21}, {"member": "bare NiAl(110)", "note": "1s of O in W(CO)6, bonded to C, and to Al of the surface; its sort is unchecked against measurements", "r²SCAN": 531.63, "RPBE": 531.6, "PBEsol": 531.74}, {"member": "bare RuAl(110)", "note": "1s of O in W(CO)6, bonded to C, and to Ru of the surface; the mean of 3 at 530.90 and 1 at 532.13 in r²SCAN; its sort is unchecked against measurements", "r²SCAN": 531.21, "RPBE": 531.22, "PBEsol": 531.38}], "agreement": {"margin": 0.1, "all methods": {"on_each_member's_sign": {"agree": 5, "disagree": 0}, "on_each_pair's_order": {"agree": 8, "disagree": 0, "too_close_to_tell": 2}}, "RPBE against r²SCAN": {"on_each_member's_sign": {"agree": 5, "disagree": 0}, "on_each_pair's_order": {"agree": 8, "disagree": 0, "too_close_to_tell": 2}, "mean_difference": -0.028, "mean_absolute_difference_as_percent_of_the_mean_size": 0.0, "mean_absolute_difference_in_changes_between_members_as_percent_of_their_mean_size": 9.1}, "PBEsol against r²SCAN": {"on_each_member's_sign": {"agree": 5, "disagree": 0}, "on_each_pair's_order": {"agree": 8, "disagree": 0, "too_close_to_tell": 2}, "mean_difference": 0.13, "mean_absolute_difference_as_percent_of_the_mean_size": 0.0, "mean_absolute_difference_in_changes_between_members_as_percent_of_their_mean_size": 8.6}}}, {"quantity": "C 1s binding energy from the Fermi level, in eV", "methods_and_checks": ["Plane-wave PAW DFT in VASP 6.6.1, as the difference of total energies with and without a core hole, corrected on a surface for the hole's periodic images. Each functional takes the same structure, which r²SCAN+rVV10 in our DFT code relaxed, mostly from a learned potential's proposal. Each element's binding energies are tied to one measured line, so the functionals' agreement on their size shows little, and it's their changes between members that test them. The runs have a frozen core, and on our test molecules r²SCAN's 2p shifts of Al, Si, P and S were on average 6 to 7% larger than all-electron PySCF's, by up to 0.6 eV, and some metals' were off by as large a share or more. A small shift whose initial- and final-state parts nearly cancel can be off by a larger one. A member with unlike atoms of an element gives the sort that its note names. Unless the quantity names an element, that atom can be of another element from one member to the next, as the one that binds comes first. Outside metals each face has its own zero, its vacuum level, so a change of binding energy between faces includes that of their potentials, and spectra wouldn't show it as it stands. Members can differ in their site and coverage, and their own records have the known errors."], "members": [{"member": "bare C54-TiSi₂(001)", "note": "1s of C in W(CO)6, bonded to O and W, and to 2 Si and Ti of the surface; its sort is unchecked against measurements", "r²SCAN": 284.2, "RPBE": 284.25, "PBEsol": 284.47}, {"member": "bare CoSi₂(111), ending in a Si–Co–Si trilayer", "note": "1s of C in W(CO)6, bonded to O and W, and to 2 Si and Co of the surface; its own record has a doubt; its sort is unchecked against measurements", "r²SCAN": 284.56, "RPBE": 284.63, "PBEsol": 284.86}, {"member": "bare NiSi(010), in the setting Pnma, whose b is the shortest axis", "note": "1s of C in W(CO)6, bonded to O and W, and to Si of the surface; its sort is unchecked against measurements", "r²SCAN": 284.32, "RPBE": 284.31, "PBEsol": 284.53}, {"member": "bare NiAl(110)", "note": "1s of C in W(CO)6, bonded to O and W, and to Ni of the surface; its sort is unchecked against measurements", "r²SCAN": 285.41, "RPBE": 285.35, "PBEsol": 285.57}, {"member": "bare RuAl(110)", "note": "1s of C in W(CO)6, bonded to O and W, and to 2 Ru and Al of the surface; its sort is unchecked against measurements", "r²SCAN": 285.37, "RPBE": 285.37, "PBEsol": 285.58}], "agreement": {"margin": 0.1, "all methods": {"on_each_member's_sign": {"agree": 5, "disagree": 0}, "on_each_pair's_order": {"agree": 8, "disagree": 0, "too_close_to_tell": 2}}, "RPBE against r²SCAN": {"on_each_member's_sign": {"agree": 5, "disagree": 0}, "on_each_pair's_order": {"agree": 8, "disagree": 0, "too_close_to_tell": 2}, "mean_difference": 0.01, "mean_absolute_difference_as_percent_of_the_mean_size": 0.0, "mean_absolute_difference_in_changes_between_members_as_percent_of_their_mean_size": 9.2}, "PBEsol against r²SCAN": {"on_each_member's_sign": {"agree": 5, "disagree": 0}, "on_each_pair's_order": {"agree": 8, "disagree": 0, "too_close_to_tell": 2}, "mean_difference": 0.23, "mean_absolute_difference_as_percent_of_the_mean_size": 0.1, "mean_absolute_difference_in_changes_between_members_as_percent_of_their_mean_size": 9.8}}}, {"quantity": "shift from the substrate's own line, of a surface atom that the species has changed, in eV", "methods_and_checks": ["Plane-wave PAW DFT in VASP 6.6.1, as the difference of total energies with and without a core hole, corrected on a surface for the hole's periodic images. Each functional takes the same structure, which r²SCAN+rVV10 in our DFT code relaxed, mostly from a learned potential's proposal. Each element's binding energies are tied to one measured line, so the functionals' agreement on their size shows little, and it's their changes between members that test them. The runs have a frozen core, and on our test molecules r²SCAN's 2p shifts of Al, Si, P and S were on average 6 to 7% larger than all-electron PySCF's, by up to 0.6 eV, and some metals' were off by as large a share or more. A small shift whose initial- and final-state parts nearly cancel can be off by a larger one. A member with unlike atoms of an element gives the sort that its note names. Unless the quantity names an element, that atom can be of another element from one member to the next, as the one that binds comes first. Outside metals each face has its own zero, its vacuum level, so a change of binding energy between faces includes that of their potentials, and spectra wouldn't show it as it stands. Members can differ in their site and coverage, and their own records have the known errors."], "members": [{"member": "bare C54-TiSi₂(001)", "note": "2p3/2 of surface Ti bonded to 5 Si, and to 2 C of the species; its sort is unchecked against measurements", "r²SCAN": 0.7, "RPBE": 0.64, "PBEsol": 0.64}, {"member": "bare CoSi₂(111), ending in a Si–Co–Si trilayer", "note": "2p3/2 of surface Si bonded to 3 Co and 2 Si, and to O of the species; its own record has a doubt; its sort is unchecked against measurements", "r²SCAN": 0.26, "RPBE": 0.21, "PBEsol": 0.23}, {"member": "bare NiSi(010), in the setting Pnma, whose b is the shortest axis", "note": "2p3/2 of surface Ni bonded to 4 Si, and to C of the species; its sort is unchecked against measurements", "r²SCAN": -0.36, "RPBE": -0.33, "PBEsol": -0.33}, {"member": "bare NiAl(110)", "note": "2p3/2 of surface Ni bonded to 6 Al and 4 Ni, and to C of the species; its sort is unchecked against measurements", "r²SCAN": 0.73, "RPBE": 0.67, "PBEsol": 0.66}, {"member": "bare RuAl(110)", "note": "2p3/2 of surface Al bonded to 6 Ru and 3 Al, and to 2 C and W of the species; its sort is unchecked against measurements", "r²SCAN": 0.82, "RPBE": 0.78, "PBEsol": 0.78}], "agreement": {"margin": 0.1, "all methods": {"on_each_member's_sign": {"agree": 5, "disagree": 0}, "on_each_pair's_order": {"agree": 8, "disagree": 0, "too_close_to_tell": 2}}, "RPBE against r²SCAN": {"on_each_member's_sign": {"agree": 5, "disagree": 0}, "on_each_pair's_order": {"agree": 8, "disagree": 0, "too_close_to_tell": 2}, "mean_difference": -0.036, "mean_absolute_difference_as_percent_of_the_mean_size": 8.4, "mean_absolute_difference_in_changes_between_members_as_percent_of_their_mean_size": 7.1}, "PBEsol against r²SCAN": {"on_each_member's_sign": {"agree": 5, "disagree": 0}, "on_each_pair's_order": {"agree": 8, "disagree": 0, "too_close_to_tell": 2}, "mean_difference": -0.034, "mean_absolute_difference_as_percent_of_the_mean_size": 8.0, "mean_absolute_difference_in_changes_between_members_as_percent_of_their_mean_size": 8.1}}}]}